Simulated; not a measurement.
{"formula": "CsTlCeBr6", "space_group": "P-31c", "property": "band gap", "method": {"name": "HSE06, without phonons or spin–orbit coupling, but for the values that name the coupling", "program": "dft", "known_error": "In our three tests on gaps that end in an empty f level, HSE06 without spin–orbit coupling lay 0 to 1.1 eV above the measured optical gap."}, "notes": ["HSE06's band edges were sought on its k-mesh, at points where the ground state's bands lie at or near their edges, and where its own levels pointed to a narrower gap. So a place that symmetry doesn't fix is usually taken from those bands, and is only rough.", "The change that spin–orbit coupling makes to the gap is from HSE06 made self-consistent with it.", "In our tests on five halides of Tl or Pb, HSE06's gap with the coupling was 0.4 to 1.0 eV narrower than the measured one.", "Coordinates of k are in the reciprocal axes of the conventional cell.", "The remaining notes are on the crystal's structure and ground state.", "r²SCAN leaves the 4f electron of trivalent Ce at the Fermi level, which can make an insulator a metal. A partly filled 4f shell has several states in r²SCAN, and a calculation can end in one that is up to 0.1 eV per atom above the lowest."], "caution": "The crystal's structure or ground state is in some doubt; see the notes after the results.", "structure": {"cell": {"a": 8.153, "c": 13.304}, "sites": [["Cs", "2b", 0, 0, 0], ["Tl", "2c", "1/3", "2/3", 0.25], ["Ce", "2d", "2/3", "1/3", 0.25], ["Br", "12i", 0.043, 0.4007, 0.6286]], "relaxed_in": "r²SCAN+rVV10", "starting_structure": "a calculated one from the Alexandria database"}, "values": {"band_gap_eV": 2.23, "gap_type": "direct", "valence_top_at": "near k = (0.25, 0.25, 0)", "conduction_bottom_at": "near k = (0.25, 0.25, 0)", "least_direct_gap_eV": 2.23, "band_gap_with_spin_orbit_eV": 2.02, "least_direct_gap_with_spin_orbit_eV": 2.02}, "ground_state": {"method": "r²SCAN+rVV10", "program": "dft", "energy_above_hull_meV_per_atom": 74, "band_gap_eV": 1.22, "band_gap_with_spin_orbit_eV": 1.11, "magnetic_order": "none"}, "notes_on_the_results": {"notes": ["The conduction bands are as low at Γ, to within 0.01 eV.", "The remaining notes are on the crystal's structure and ground state.", "Its Ce comes out tetravalent, with no moment, which is doubtful in a compound without N, O, F or Cl: in our tests Ce was trivalent in all 30 such compounds that had a gap and a measured structure, though most of their formulas ask for that. So the real crystal, if it exists, may have moments on Ce, and then a narrower gap or none, whatever the method's usual error."]}, "run_times": {"this_property": ["HSE06 single point with band energies (18 atoms, 32 k-points, bands at 1 k-point): 2.4 min on 32 vCPUs (Intel Xeon).", "HSE06 single point with band energies (18 atoms, 2×2×2 k-mesh, bands at 3 k-points): 2.3 min on 16 vCPUs (Intel Xeon).", "HSE06+SOC single point with band energies (18 atoms, 2×2×2 k-mesh, bands at 3 k-points): 8.6 min on 32 vCPUs (AMD EPYC).", "Together these used 6.5 vCPU-hours."]}}